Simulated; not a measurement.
{"formula": "HfAuAl2", "space_group": "P4/mmm", "property": "orbital make-up of the electronic states", "method": {"name": "r²SCAN, with Löwdin's projections of the states", "program": "our DFT code", "known_error": "In our tests on 61 crystals, our DFT code and VASP agreed within 0.05 eV on a centre and 1 point on a share nine times in ten, but another choice of orbitals often changes a share by 10 to 60% of itself, and typically moves a centre by 0.1 eV, or by 0.3 for an early metal's d and 0.7 for a metal's p."}, "notes": ["Our DFT code projects the states on free atoms' orbitals, made orthogonal by Löwdin's method, and our own script averages over energy, so counts and shares are approximate.", "A shell's centre is the mean energy of the middle 80% of its filled states, over all its element's atoms, and its marks are the means around their 10% and 90% points. Its count includes its share of the bonds, so a formally empty shell has one too.", "Energies are from the Fermi level, and states are counted down to −12 eV, or −17 for Hf 5d and Al 3p. A shell may have gaps between its marks, so its centre is a mean and needn't be a level. Weight in a distant band can pull a mark far out, and the centre too.", "Densities of states are of both spins, and are converged to about 5%, except beside narrow peaks and in dips. Those at the Fermi level are averaged over about 0.1 eV, so beside a steep edge they take in its tail.", "The rest of the states lies in shells that aren't named, such as most elements' outer s, or in no orbital, as between the atoms. Most metals' empty p shells aren't projected on, so their neighbours' counts and shares take in part of that weight.", "These states are calculated without spin–orbit coupling, which would split Au 5d and Hf 5d."], "structure": {"cell": {"a": 4.145, "c": 3.968}, "sites": [["Hf", "1a", 0, 0, 0], ["Au", "1c", 0.5, 0.5, 0], ["Al", "2e", 0, 0.5, 0.5]], "relaxed_in": "r²SCAN", "starting_structure": "a calculated one from the Alexandria database"}, "values": {"filled_shells": {"Hf 5d": {"electrons_per_atom": 3.5, "centre_eV": -2.56, "lower_mark_eV": -6.6, "upper_mark_eV": -0.4}, "Au 5d": {"electrons_per_atom": 9.5, "centre_eV": -5.62, "lower_mark_eV": -6.7, "upper_mark_eV": -3.6}, "Al 3p": {"electrons_per_atom": 2.2, "centre_eV": -3.84, "lower_mark_eV": -7.8, "upper_mark_eV": -1.0}}, "states_at_the_fermi_level_per_eV_per_atom": 0.35, "mean_states_per_eV_per_atom_in_ranges_from_the_fermi_level": {"−1.5 to 0 eV": 0.44, "−0.3 to 0 eV": 0.36, "0 to 0.3 eV": 0.33, "0 to 1.5 eV": 0.33}, "shares_at_the_fermi_level_percent": {"Hf 5d": 55, "Al 3p": 23, "Au 5d": 12, "the rest": 11}, "states_at_the_fermi_level_per_eV_per_atom_of_its_element": {"Hf 5d": 0.77, "Au 5d": 0.17, "Al 3p": 0.16}}, "ground_state": {"method": "r²SCAN", "program": "our DFT code", "energy_above_hull_meV_per_atom": 48, "magnetic_order": "none"}, "notes_on_the_results": {"notes": ["Within 1.5 eV of the Fermi level the density of states, per eV and atom and averaged over about 0.1 eV, is highest (0.77) at the lower end of that range. Within 1.5 eV of the Fermi level it is lowest (0.23) at +1.00 eV."]}, "run_times": {"this_property": ["Our DFT code, r²SCAN single point with density of states (4 atoms, 9×9×9 k-mesh, 4,352-point k-mesh for the density of states): 19 s on 4 vCPUs (AMD EPYC)."]}}